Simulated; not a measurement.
{"formula": "NH4PdCl3", "space_group": "P-4m2", "property": "refractive index and optical absorption", "method": {"name": "r²SCAN by independent particles, moved to HSE06's gap, without excitons, local fields, phonons or spin–orbit coupling", "program": "dft", "known_error": "We have no test on magnets, and in our tests on 54 other crystals with direct gaps over 1.2 eV, it missed the refractive index measured below the gap by 3% on average."}, "notes": ["The onsets share the error of HSE06's gap. In our one test on a magnet of a 4d or 5d metal HSE06's gap was about 2 eV wider than the measured one, and in 44 magnetic insulators of 3d metals it missed by 0.7 eV on average.", "The remaining notes are on the crystal's structure and ground state.", "r²SCAN can choose the wrong magnetic order, or give one to a crystal that really has none."], "caution": "Some of these results are doubtful; see the notes after them.", "structure": {"cell": {"a": 4.969, "c": 4.924}, "sites": [["N", "1a", 0, 0, 0], ["H", "4j", 0.1682, 0, 0.1209], ["Pd", "1c", 0.5, 0.5, 0.5], ["Cl", "1b", 0.5, 0.5, 0], ["Cl", "2g", 0, 0.5, 0.5135]], "relaxed_in": "r²SCAN", "starting_structure": "a calculated one from the Alexandria database"}, "values": {"refractive_index_at_long_wavelengths": 3.05, "electronic_permittivity": 9.33, "refractive_index_at_589_nm": 8.86, "refractive_index_at_589_nm_by_polarisation": {"across c": 8.64, "along c": 9.3}, "birefringence_at_long_wavelengths": 0.047, "birefringence_at_589_nm": 0.656, "abbe_number": null, "onset_of_direct_absorption_at_1_per_μm_eV": 2.05, "onset_above_band_gap_eV": 0.77, "onset_of_direct_absorption_at_10_per_μm_eV": 2.08, "direct_absorption_at_589_nm_per_μm": 34, "efficiency_of_an_ideal_solar_cell_0.5_μm_thick_by_direct_absorption_percent": 11.9}, "ground_state": {"method": "r²SCAN", "program": "dft", "energy_above_hull_meV_per_atom": 12, "magnetic_order": "antiferromagnetic"}, "notes_on_the_results": {"notes": ["Every transition is moved up by 1.19 eV, which makes the least direct gap 2.04 eV, as in HSE06. The band gap in HSE06 is 1.28 eV, and without phonons nothing is absorbed between the two.", "The transition across r²SCAN's least direct gap is allowed: its Kane energy 2|p|²/m is 1.02 eV, as a mean over polarisations (1.5 across c and 0.00 along c). Another strong transition lies only 0.10 eV higher, and isn't counted.", "The polarisations' onsets lie close together: their spread, from where one reaches 1 per μm to where all do, is 0.02 eV.", "Up to 9 eV, the mean ε₂, smoothed by 0.1 eV, has peaks of 43 at 2.2 eV, 0.95 at 5.7 eV and 1.4 at 6.9 eV.", "Light of 589 nm lies above the direct gap, so the index there is the real part of a complex one, which we haven't tested and which can change fast with the wavelength. The mean index doesn't rise from 656 nm to 486, where it is 4.79 and 2.43, so it has no Abbe number.", "Sunlight (AM1.5G) offers 36.3 mA/cm² above the band gap of 1.28 eV, of which a film 500 nm thick on a mirror, with no reflection at its front, absorbs 13.5 by direct transitions. With only the radiative loss of a perfect absorber with that gap, a film's efficiency would be 11.9%. With so indirect a gap a real film also absorbs with a phonon's help, as silicon does, and could be far more efficient. That is as uncertain as the absorption near the edge.", "The shift exceeds the gap that it corrects, so the strength of the absorption near the edge is uncertain. Where that absorption is strong, the index is uncertain too, even at long wavelengths. In a magnet one shift for all transitions is crude, and those within an ion's own shell, which colour many such crystals, are missing.", "The remaining notes are on the crystal's structure and ground state.", "Without a U, the gap in r²SCAN of a compound with moments on an open d shell can be several times too narrow."]}, "run_times": {"this_property": ["HSE06 single point with band energies (18 atoms, 3×3×3 k-mesh, bands at 3 k-points, spin-polarised): 39 s on 16 vCPUs (Intel Xeon).", "r²SCAN single point with independent-particle optics (18 atoms, 192 k-points, 48-point k-mesh for the optics, 111 bands, k·p interpolation between the k-points, spin-polarised): 38 s on 16 vCPUs (Intel Xeon).", "r²SCAN single point with independent-particle optics (18 atoms, 192 k-points, 1 k-point for the optics, 34 empty bands, spin-polarised): 17 s on 16 vCPUs (Intel Xeon).", "Together these used 25 vCPU-minutes."]}}